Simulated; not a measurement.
{"formula": "Pr3Al4Si6", "space_group": "P-3m1", "property": "optical response and colour of a metal", "method": {"name": "r²SCAN", "program": "our DFT code", "known_error": "In our tests on 21 metals, its reflectance near 633 nm missed the measured one by 4 percentage points in the median, but by 19 to 28 in copper, TiN and AuAl₂, and in an earlier test by 38 in VN."}, "notes": ["The spectrum is that of independent particles, without local fields or spin–orbit coupling. The free electrons' damping isn't calculated, but taken as 0.1 eV. The transitions between bands are smeared by 0.1 eV, and their lifetimes, which would smooth peaks and dips, are left out.", "A reflectance is a flat surface's at normal incidence, and the colour is that of its mirror reflection in daylight. They and ε are means over polarisations. The film is free-standing and has that mean ε, and the sunlight is AM1.5G. The sphere is far smaller than the wavelength, and a value for a range is a mean over photon energy. The dip is the lowest clear local minimum from 390 to 750 nm, and its place is only rough.", "The 4f electrons of Pr are held in the core, so every transition from or to them is missing.", "The lowest plasmon is taken as the first energy at which ε₁ rises through zero with an ε₂ under 2, or under 5 if that zero is sharp. The strongest peak of energy loss can lie far higher. Over 8 eV ε₁ often grazes zero, so the plasmon can be many eV wide, and another zero could have counted. Its energy hasn't been tested against measurement.", "The remaining notes are on the crystal's structure and ground state.", "Pr is calculated as trivalent, with its 4f electrons held in the core, so their moment and levels are left out. Its PAW file is pslibrary's, regenerated with an added f projector that was set by agreement with VASP."], "structure": {"cell": {"a": 4.184, "c": 18.192}, "sites": [["Pr", "1a", 0, 0, 0], ["Pr", "2c", 0, 0, 0.388], ["Al", "2d", "1/3", "2/3", 0.14], ["Al", "2d", "1/3", "2/3", 0.7566], ["Si", "2d", "1/3", "2/3", 0.2793], ["Si", "2d", "1/3", "2/3", 0.503], ["Si", "2d", "1/3", "2/3", 0.8961]], "relaxed_in": "r²SCAN", "starting_structure": "a calculated one from the Materials Project"}, "values": {"unscreened_plasma_energy_of_free_electrons_eV": 3.65, "least_unscreened_plasma_energy_over_polarisations_eV": 1.33, "polarisation_of_plasmon_and_onset": "across c", "lowest_plasmon_eV": 14.92, "interband_onset_eV": null, "reflectance_percent": {"450 nm": 48, "550 nm": 47, "633 nm": 48, "650 nm": 48}, "permittivity_at_633_nm": {"ε1": 6.8, "ε2": 20}, "dip_in_reflectance": {"wavelength_nm": 530, "reflectance_percent": 46}, "interband_ε2": {"0.5 eV": 52, "0.75 eV": 27, "1 eV": 19, "1.25 eV": 17, "1.5 eV": 16, "2 eV": 20, "3 eV": 17, "5 eV": 11}, "colour_CIELAB": {"L*": 74, "a*": 1, "b*": -1, "C*": 2}, "sunlight_absorbed_by_an_opaque_piece_percent": 47, "daylight_through_a_10_nm_film_percent": 24, "width_of_hyperbolic_range_eV": 0.16, "absorption_of_a_small_sphere_in_water_um2_per_um3": {"400 to 700 nm": 12, "700 to 1350 nm": 6.5}, "mean_interband_ε2_from_800_to_2500_nm": 23}, "ground_state": {"method": "r²SCAN", "program": "our DFT code", "energy_above_hull_meV_per_atom": 19, "magnetic_order_without_4f_moments": "none"}, "notes_on_the_results": {"notes": ["The free electrons' plasma energy is 3.65 eV (4.4 across c and 1.3 along c). The plasmon is given for light polarised across c, where the crystal conducts best. That polarisation's ε₁ first rises through zero at 1.48 eV, but with an ε₂ of 14 that is too damped to count as a plasmon. The lowest zero that is sharp, or has little loss, is the plasmon at 14.92 eV.", "Up to 8 eV, the mean ε₂ of the transitions between bands has a local peak of 20 at 1.9 eV. For light polarised across c, the ε₂ of the transitions between bands is already over 1 at 0.3 eV, the lowest energy that is looked at, so no onset is given. A clear window, in which it stays under 1 just above the plasmon, is looked for only where the plasmon lies under 5 eV.", "At 633 nm, by axis, ε is 5.7 + 14i across c and 9.0 + 33i along c. Depending on the polarisation, it reflects 43% across c and 58% along c, a contrast of 16 points by the unrounded values.", "The absorption of a small sphere of it in water has no strong, clear peak between 0.5 and 5 eV, but rises to 42 μm² per μm³ by 5 eV. The sphere's plasmon needs ε₁ near −3.5 and a small ε₂.", "From 0.47 eV to 0.63 eV the crystal is hyperbolic: ε₁ is negative for one polarisation and positive for another, and in both larger in size than ε₂. The loss matters least at 0.55 eV, where ε is −79 + 61i across c and 33 + 26i along c. Its lower end is set by the negative ε₁, and just beyond it ε is −101 + 104i across c. Its upper end is set by the positive ε₁, and just beyond it ε is 29 + 30i along c."]}, "run_times": {"this_property": ["Our DFT code, r²SCAN single point with independent-particle optics (13 atoms, 324 k-points, 94 empty bands): 52 min on 4 vCPUs (AMD EPYC)."]}}